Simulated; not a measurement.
{"formula": "HgSO4", "space_group": "Pmn2_1", "property": "relaxed structure and ground state", "method": {"name": "PBEsol", "program": "dft", "in_general": "The crystal is relaxed with density functional theory in a plane-wave PAW code, using PBEsol, a GGA functional, with spin. DFT starts from a learned potential's guess (PET-MAD or PET-OMat) where that lies near the starting structure, and from the starting structure too where the guess goes far. A few collinear magnetic orders are tried wherever a moment survives, and the relaxation keeps the starting symmetry unless such an order lowers it. All this is at 0 K, for perfectly ordered crystals, without zero-point energy, spin–orbit coupling, a Hubbard U or long-range dispersion forces."}, "values": {"volume_Å3_per_atom": 12.84, "density_g_per_cm3": 6.39, "formation_energy_eV_per_atom": -1.098, "band_gap_eV": 1.47, "least_direct_gap_eV": 1.88, "magnetic_order": "none"}, "structure": {"cell": {"a": 6.565, "b": 4.821, "c": 4.87}, "sites": [["Hg", "2a", 0, 0.1804, 0], ["S", "2a", 0, 0.6798, 0.4899], ["O", "2a", 0, 0.3771, 0.4318], ["O", "2a", 0, 0.7145, 0.792], ["O", "4b", 0.1793, 0.8202, 0.357]], "relaxed_in": "PBEsol", "starting_structure": "a measured one from the Crystallography Open Database", "before_relaxation": {"space_group": "Pmn2_1", "cell": {"a": 6.572, "b": 4.778, "c": 4.812}, "sites": [["Hg", "2a", 0, 0.1724, 0], ["S", "2a", 0, 0.6745, 0.4944], ["O", "2a", 0, 0.3709, 0.432], ["O", "2a", 0, 0.7124, 0.7893], ["O", "4b", 0.1791, 0.8104, 0.3561]]}}, "measured": ["Measured at an unlisted temperature: a = 6.572 Å, b = 4.778 Å and c = 4.812 Å (Zeitschrift für Kristallographie 153, 121, 1980; COD 8103528). The relaxed volume is 2.0% larger. In the measured cell, the relaxed fractional coordinates put every atom within 0.05 Å of its measured place."], "notes_on_the_results": {"notes": ["Relaxed HgSO₄: space group Pmn2_1, 12 atoms in the primitive cell, 12.84 Å³ per atom, 6.39 g/cm³", "Neighbours: Hg has 7 O at 2.22 to 2.77 Å [1 more O at 2.93 Å]. S has 4 O (1 at 1.48, 1 at 1.49 and 2 at 1.50 Å). O1 has 1 S at 1.49 Å and 1 Hg at 2.31 Å (S–O–Hg 125°). O2 has 1 S at 1.48 Å and 2 Hg at 2.46 and 2.77 Å. O3 has 1 S at 1.50 Å and 2 Hg at 2.22 and 2.72 Å.", "Formation energy: −1.098 eV per atom, from solid Hg (space group R-3m), orthorhombic S₈ (space group Fddd) and O₂ molecules.", "Magnetism: no moments survive from a start with parallel spins.", "Band gap (PBEsol): 1.47 eV, indirect, from the zone-boundary point k = (0.5, 0, 0.5) to Γ. The least direct gap is 1.88 eV, at Γ. Here k is in the reciprocal axes of the conventional cell."]}, "run_times": {"this_calculation": ["PBEsol single point (12 atoms, 72 k-points, spin-polarised): 13 s on 4 vCPUs (Intel Xeon).", "PBEsol relaxation, 2 runs (12 atoms, 72 k-points): 12 s (8 steps) and 14 s (6 steps) on 4 vCPUs.", "PBEsol relaxation (12 atoms, 240 k-points, 2 steps): 7 s on 16 vCPUs (AMD EPYC).", "PBEsol single point with band energies, 3 runs (12 atoms, 72 k-points): from 7 s (bands at 17 k-points) to 14 s (bands at 103 k-points) on 4 vCPUs (AMD EPYC), summing to 29 s.", "Together these used 6.4 vCPU-minutes."]}}